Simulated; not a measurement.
{"formula": "Sn2Se3S", "space_group": "P-1", "property": "electric field gradients and quadrupole couplings", "method": {"name": "r²SCAN+rVV10", "program": "dft", "known_error": "In our tests on 74 crystals, 83 quadrupole couplings of various elements lay typically 10% from the measured ones, and within 25% four times in five, though small ones can be far off."}, "notes": ["The gradients are for atoms at rest. Vzz is the tensor's principal value of largest size. A coupling is the size of eQVzz/h, for the isotope's tabulated quadrupole moment Q (Stone, IAEA, INDC(NDS)-0833, 2021). A site's number counts its element's sites in the structure's order.", "Spin–orbit coupling is left out, which can move the gradients at and beside Sn. In our tests it moved some heavy elements' by next to nothing, and Bi's in Bi₂Se₃ by over half."], "caution": "Some of these results are doubtful; see the notes after them.", "structure": {"cell": {"a": 6.661, "b": 7.566, "c": 7.566, "alpha": 60.01, "beta": 73.25, "gamma": 89.72}, "sites": [["Sn", "2i", 0.0006, 0.0001, 0.2527], ["Sn", "2i", 0.001, 0.502, 0.7486], ["Se", "2i", 0.251, 0.8739, 0.9988], ["Se", "2i", 0.2525, 0.3744, 0.4983], ["Se", "2i", 0.2526, 0.3753, 0.9988], ["S", "2i", 0.2273, 0.8705, 0.5073]], "relaxed_in": "r²SCAN+rVV10", "starting_structure": "a calculated one from the Open Quantum Materials Database"}, "values": {"sites": {"Sn1": {"Vzz_1e21_V_per_m2": 0.97, "asymmetry": 0.92}, "Sn2": {"Vzz_1e21_V_per_m2": 0.99, "asymmetry": 0.26}, "Se1": {"Vzz_1e21_V_per_m2": -8.32, "asymmetry": 0.23}, "Se2": {"Vzz_1e21_V_per_m2": -7.94, "asymmetry": 0.24}, "Se3": {"Vzz_1e21_V_per_m2": -7.98, "asymmetry": 0.25}, "S": {"Vzz_1e21_V_per_m2": -6.0, "asymmetry": 0.02, "Vzz_axis": "at 56° to its shortest bond (to Sn)", "isotope": "33S", "quadrupole_coupling_size_MHz": 10.1, "highest_NQR_line_MHz": 5.03}}}, "ground_state": {"method": "r²SCAN+rVV10", "program": "dft", "energy_above_hull_meV_per_atom": 10, "magnetic_order": "none"}, "notes_on_the_results": {"notes": ["By Löwdin's projections, S's p orbital along the axis of Vzz holds 1.65 electrons, and the two across it 1.46 each on average. These counts move charge from anions to cations, so they compare only between sites with like neighbours, and to about 0.03 electron. In our tests an imbalance of under 0.2 electron followed the gradient poorly.", "Where the asymmetry is near 1, Vzz's sign and axis say little.", "The remaining notes are on the crystal's structure and ground state.", "At its size, the gap in r²SCAN+rVV10 is typically 20 to 40% too narrow, by our tests, and can be under half the real one."]}, "run_times": {"this_property": ["r²SCAN+rVV10 single point with electric field gradients (12 atoms, 144 k-points): 14 s on 16 vCPUs (AMD EPYC).", "r²SCAN+rVV10 single point (12 atoms, 144 k-points): 19 s on 16 vCPUs (AMD EPYC).", "Together these used 8.8 vCPU-minutes."]}}